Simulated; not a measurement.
{"formula": "ScZrPdPt", "space_group": "F-43m", "property": "plasma frequency and Fermi velocity", "method": {"name": "r²SCAN", "program": "The DFT code and BoltzTraP2 26.3.1", "known_error": "In our tests on 28 metals, its plasma frequencies missed the measured ones by 13% in the median and were mostly too high, most of all in the magnets Fe and FeSn, at 1.7 and 2.6 times the measured."}, "notes": ["BoltzTraP2 interpolated the bands from 256 irreducible k-points. The sums over the Fermi surface are at 300 K, without spin–orbit coupling. The plasma frequency is Drude's, unscreened. All electrons are taken to have one mean free path λ, which isn't calculated. Correlations that make electrons heavier are left out."], "values": {"plasma_frequency_eV": 5.26, "rms_fermi_velocity_1e5_m_per_s": 4.95, "resistivity_times_mean_free_path_1e-16_ohm_m2": 9.04}, "structure": {"cell": {"a": 6.63}, "sites": [["Sc", "4a", 0, 0, 0], ["Zr", "4b", 0.5, 0.5, 0.5], ["Pd", "4c", 0.25, 0.25, 0.25], ["Pt", "4d", 0.75, 0.75, 0.75]], "relaxed_in": "r²SCAN", "starting_structure": "a calculated one from the Alexandria database"}, "ground_state": {"method": "r²SCAN", "program": "dft", "energy_above_hull_meV_per_atom": 91, "magnetic_order": "none"}, "notes_on_the_results": {"notes": ["On their own k-mesh, these sums have 0.79 states per eV and atom at the Fermi level."]}, "run_times": {"this_property": ["r²SCAN single point with band energies, 5 runs (4 atoms, 9×9×9 k-mesh): from 8 s (bands at 256 k-points) to 20 s (bands at 320 k-points) on 4 vCPUs (AMD EPYC), summing to 62 s.", "BoltzTraP2, band interpolation and Boltzmann transport, 3 runs (4 atoms, 4 bands): from 8 s (45 irreducible k-points) to 8 s (256 irreducible k-points) on 4 vCPUs (Intel Xeon), summing to 24 s.", "Together these used 5.7 vCPU-minutes."]}}